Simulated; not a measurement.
{"formula": "Ag2Mo2O7", "space_group": "P-1", "property": "spin–orbit splittings at the band edges", "method": {"name": "r²SCAN with spin–orbit coupling", "program": "dft", "known_error": "In our tests on 11 semiconductors with no atom heavier than tellurium, r²SCAN's split-off energies were typically 5% under the measured ones (in Carrier and Wei, arXiv:cond-mat/0403409), while its gaps are usually too narrow, and its spin splittings have had only one test against measurement (Sakano et al., arXiv:1205.3005)."}, "notes": ["The bands, and so the gap, were made self-consistent with spin–orbit coupling, with no atom moved.", "The crystal has an inversion, which with time reversal keeps every level twofold, so no band's spins are split.", "Coordinates of k are in the reciprocal axes of the conventional cell.", "The remaining notes are on the crystal's structure and ground state.", "r²SCAN puts Cu's and Ag's filled d levels too high, so such a compound's gap is typically 0.8 to 1.5 eV too narrow, and can close."], "values": {"r²SCAN_gap_without_the_coupling_eV": 2.03, "r²SCAN_gap_with_the_coupling_eV": 1.99, "valence_top_at": "zone-boundary point k = (0.5, 0, −0.5)", "conduction_bottom_at": "near k = (−0.42, 0.25, 0.46)", "valence_spin_splitting_meV": 0, "valence_spin_splitting_coefficient_α_eV_Å": 0, "conduction_spin_splitting_meV": 0, "conduction_spin_splitting_coefficient_α_eV_Å": 0}, "measured": ["Measured: band gap 2.63 eV (diffuse reflectance)."], "structure": {"cell": {"a": 6.07, "b": 7.523, "c": 7.672, "alpha": 111.51, "beta": 92.5, "gamma": 113.14}, "sites": [["Ag", "2i", 0.2061, 0.2135, 0.2255], ["Ag", "2i", 0.2266, 0.7286, 0.5428], ["Mo", "2i", 0.2408, 0.7295, 0.0433], ["Mo", "2i", 0.3293, 0.3247, 0.7472], ["O", "2i", 0.075, 0.3789, 0.8928], ["O", "2i", 0.1388, 0.7502, 0.8383], ["O", "2i", 0.1669, 0.0537, 0.6667], ["O", "2i", 0.2501, 0.3902, 0.5647], ["O", "2i", 0.3571, 0.6409, 0.2682], ["O", "2i", 0.374, 0.9904, 0.2174], ["O", "2i", 0.4955, 0.3347, 0.0329]], "relaxed_in": "r²SCAN", "starting_structure": "a measured one from the Crystallography Open Database"}, "ground_state": {"method": "r²SCAN", "program": "dft", "energy_above_hull_meV_per_atom": 0, "magnetic_order": "none"}, "notes_on_the_results": {"notes": ["Without the coupling, neither edge is a threefold level that lies clear of the other bands, so no split-off energy is given."]}, "run_times": {"this_property": ["r²SCAN+SOC single point with band energies (22 atoms, 36 k-points, with a search for the band edges over many further k-points): 19 s on 16 vCPUs (AMD EPYC)."]}}